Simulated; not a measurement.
{"material": "amorphous Hf₀.₉P₀.₁O₂.₀₅ on GaN", "family": "amorphous insulators on GaN and silicon carbide", "design": {"channel": "GaN", "host": "Hf", "guest": "P", "share": 0.1, "nitrogen": 0}, "what": "one cell of amorphous Hf₀.₉P₀.₁O₂.₀₅", "formula": "Hf32O74P4", "method": "Quenched from the melt with the learned potential PET-MAD, which also gave the vibrations, and relaxed with its cell in r²SCAN (our DFT code). The gap with vibrations is from one snapshot, so its difference from the gap at rest is noisy. A gap is at Γ. It passes over one filled level for every 20 anions, and up to as many empty ones that are spread over fewer than ten atoms. The optical permittivity is from r²SCAN in VASP.", "check_against_measurements": {"summary": "Barriers for holes were compared with 18 photoemission values from three groups, mostly of simple oxides on GaN. A change of insulator within one group's values was 0.63 eV off, against 1.03 eV for predicting no change, but among the metal oxides alone it was hardly better than predicting no change. Barriers for electrons failed the same check (1.6 eV off, no better than no change), and oxynitrides, the interface's own dipole and the other properties are unchecked.", "properties": {"barrier for holes": {"bar": "missed, with an error in a change of 0.63 eV, where 0.5 was allowed and predicting no change gives 1.03", "least_change_taken_as_resolved": "0.65 eV"}}, "failed": {"barrier for electrons": "an error in a change of 1.63 eV, against a bar of 0.50 and 1.60 for predicting no change"}}, "known_limit": "Against 12 measured cases on GaN and SiC, ten of this method's conduction edges were within about 0.8 eV, as often high as low. MgO's was about 3 eV too low, and that of an oxide of Al and Ti 1.5 eV too high. So a change in the barrier for electrons between insulators was no better than predicting none.", "caveats": ["By our own rule, a cell is partly crystallised if its cations' strongest Bragg peak is over half a perfect crystal's. Glassy ones have 0.15 to 0.4 of it, and some lie between.", "The hybrid's gaps of these glasses can miss those of real films by about 2 eV either way. Silica's is 9.9 eV against a measured 8.9 (Afanas'ev and Stesmans, 2000), and MgO's barriers on GaN are 2.3 eV for holes and 0.1 for electrons, against a measured 1.2 and 2.8 (Supardan and colleagues, 2019)."], "quench_ps": 13.8, "partly_crystallised": false, "density_g_cm3": 7.637, "optical_permittivity_zz": 3.669, "gap_ev": {"r2scan": 4.566, "hse06": 5.651, "dielectric_dependent_pbe0": 6.625, "dielectric_dependent_pbe0_with_vibrations": 6.294}, "cations": {"Hf": {"anions_around": 6.094, "median_bond_angstrom": 2.097}, "P": {"anions_around": 4.0, "median_bond_angstrom": 1.539}}, "largest_force_left_ev_angstrom": 0.033, "structure_from_learned_potential": {"lattice_angstrom": [[11.526, 0.0, 0.0], [0.0, 11.526, 0.0], [0.0, 0.0, 11.526]], "sites_fractional": [["Hf", 0.2864, 0.6302, 0.5711], ["O", 0.2285, 0.3455, 0.5694], ["O", 0.7461, 0.9425, 0.3701], ["P", 0.7216, 0.5719, 0.9355], ["O", 0.3786, 0.1551, 0.6336], ["P", 0.8021, 0.0525, 0.6149], ["O", 0.282, 0.1022, 0.8889], ["O", 0.4246, 0.9938, 0.5023], ["O", 0.616, 0.5774, 0.6014], ["O", 0.4742, 0.6507, 0.1102], ["O", 0.9871, 0.851, 0.4323], ["O", 0.9715, 0.3869, 0.8156], ["O", 0.7469, 0.8662, 0.1486], ["Hf", 0.3174, 0.5256, 0.8731], ["O", 0.9429, 0.6864, 0.7663], ["Hf", 0.5699, 0.7065, 0.7228], ["O", 0.1108, 0.7045, 0.5517], ["P", 0.6526, 0.4529, 0.5828], ["O", 0.3367, 0.8481, 0.845], ["O", 0.3739, 0.0653, 0.2592], ["Hf", 0.251, 0.5782, 0.1543], ["O", 0.2578, 0.9764, 0.6443], ["O", 0.9774, 0.0931, 0.9425], ["O", 0.8926, 0.6353, 0.5629], ["O", 0.2206, 0.7319, 0.218], ["Hf", 0.9448, 0.6435, 0.1753], ["O", 0.2084, 0.5723, 0.4169], ["Hf", 0.2019, 0.1102, 0.2996], ["O", 0.5764, 0.3474, 0.2225], ["Hf", 0.2748, 0.406, 0.401], ["O", 0.5483, 0.7845, 0.3438], ["O", 0.4529, 0.6294, 0.8492], ["O", 0.2766, 0.6476, 0.9971], ["Hf", 0.9492, 0.2024, 0.8171], ["Hf", 0.9992, 0.4572, 0.9878], ["O", 0.9005, 0.1214, 0.6733], ["Hf", 0.2164, 0.9578, 0.8175], ["Hf", 0.9846, 0.3604, 0.2544], ["O", 0.4229, 0.7173, 0.6283], ["O", 0.0964, 0.3952, 0.382], ["O", 0.9889, 0.2993, 0.0725], ["O", 0.3867, 0.4163, 0.0043], ["Hf", 0.7488, 0.1057, 0.3255], ["O", 0.5697, 0.3673, 0.6418], ["O", 0.2386, 0.104, 0.4715], ["Hf", 0.4778, 0.0167, 0.1257], ["Hf", 0.6307, 0.7342, 0.2073], ["O", 0.8733, 0.481, 0.1542], ["O", 0.2789, 0.2699, 0.2738], ["O", 0.7734, 0.1195, 0.5023], ["Hf", 0.3713, 0.2412, 0.9251], ["Hf", 0.4022, 0.3272, 0.614], ["O", 0.096, 0.4951, 0.1532], ["Hf", 0.6526, 0.1381, 0.8441], ["O", 0.0619, 0.8705, 0.7462], ["O", 0.1114, 0.2181, 0.7579], ["Hf", 0.7328, 0.4301, 0.2964], ["O", 0.03, 0.6536, 0.3231], ["O", 0.3094, 0.7775, 0.457], ["O", 0.3836, 0.4903, 0.5286], ["O", 0.8889, 0.4643, 0.3751], ["Hf", 0.9908, 0.1264, 0.1086], ["Hf", 0.0203, 0.5442, 0.4641], ["O", 0.8376, 0.5074, 0.9145], ["O", 0.7825, 0.2341, 0.8698], ["O", 0.8092, 0.7058, 0.2678], ["O", 0.3432, 0.9079, 0.0754], ["O", 0.9994, 0.8225, 0.1577], ["Hf", 0.151, 0.7762, 0.3838], ["Hf", 0.7009, 0.8744, 0.984], ["O", 0.6591, 0.4246, 0.4524], ["O", 0.6402, 0.5579, 0.2245], ["O", 0.1487, 0.0607, 0.1268], ["O", 0.048, 0.1959, 0.2722], ["O", 0.5785, 0.8107, 0.8717], ["Hf", 0.145, 0.3797, 0.7273], ["O", 0.5461, 0.8516, 0.0899], ["Hf", 0.4535, 0.2309, 0.2758], ["Hf", 0.5109, 0.4807, 0.1217], ["O", 0.8429, 0.9271, 0.6043], ["Hf", 0.1759, 0.8847, 0.1283], ["O", 0.4392, 0.182, 0.0771], ["Hf", 0.9909, 0.7926, 0.8964], ["O", 0.5112, 0.2256, 0.8367], ["O", 0.1558, 0.4461, 0.9112], ["O", 0.7334, 0.6787, 0.0164], ["O", 0.9993, 0.6419, 0.0027], ["Hf", 0.4804, 0.829, 0.4945], ["O", 0.3641, 0.4813, 0.2428], ["O", 0.6252, 0.0363, 0.9826], ["Hf", 0.8742, 0.8721, 0.2881], ["O", 0.6079, 0.8264, 0.6092], ["O", 0.8505, 0.8821, 0.9058], ["O", 0.7714, 0.4284, 0.6382], ["O", 0.6941, 0.0581, 0.6956], ["O", 0.3287, 0.3594, 0.7823], ["O", 0.6309, 0.4892, 0.9845], ["O", 0.7018, 0.6102, 0.8083], ["Hf", 0.8884, 0.5281, 0.7168], ["O", 0.2335, 0.5597, 0.7226], ["O", 0.8766, 0.0444, 0.2151], ["Hf", 0.9661, 0.7943, 0.6085], ["O", 0.4282, 0.2899, 0.4357], ["O", 0.0276, 0.4676, 0.6245], ["O", 0.8156, 0.2727, 0.2749], ["P", 0.3235, 0.0571, 0.5628], ["O", 0.1687, 0.933, 0.3047], ["O", 0.1286, 0.8814, 0.9597], ["Hf", 0.428, 0.7689, 0.9703], ["O", 0.5904, 0.1049, 0.2532]]}, "structure_after_r2scan": {"lattice_angstrom": [[11.576, -0.038, 0.26], [-0.038, 11.575, 0.129], [0.26, 0.129, 11.398]], "sites_fractional": [["Hf", 0.2892, 0.6284, 0.5656], ["O", 0.2305, 0.3446, 0.5732], ["O", 0.7432, 0.9365, 0.3727], ["P", 0.7167, 0.5759, 0.9319], ["O", 0.3778, 0.1557, 0.631], ["P", 0.8043, 0.0499, 0.621], ["O", 0.2814, 0.1023, 0.8875], ["O", 0.4296, 0.0021, 0.492], ["O", 0.6213, 0.5828, 0.5976], ["O", 0.4398, 0.6381, 0.1061], ["O", 0.9874, 0.853, 0.4349], ["O", 0.9661, 0.3858, 0.8216], ["O", 0.7522, 0.8659, 0.1455], ["Hf", 0.3136, 0.5251, 0.8738], ["O", 0.9479, 0.684, 0.7699], ["Hf", 0.5693, 0.7082, 0.7186], ["O", 0.1137, 0.7051, 0.5532], ["P", 0.6572, 0.4588, 0.579], ["O", 0.3393, 0.8503, 0.8435], ["O", 0.3729, 0.0611, 0.2578], ["Hf", 0.2586, 0.5856, 0.1563], ["O", 0.2647, 0.9721, 0.6398], ["O", 0.9671, 0.0967, 0.9501], ["O", 0.8945, 0.6363, 0.5663], ["O", 0.2226, 0.7376, 0.2163], ["Hf", 0.9538, 0.639, 0.1833], ["O", 0.2093, 0.5697, 0.4147], ["Hf", 0.2015, 0.1108, 0.2998], ["O", 0.5783, 0.3453, 0.217], ["Hf", 0.2753, 0.402, 0.4007], ["O", 0.5518, 0.7784, 0.3489], ["O", 0.4504, 0.6302, 0.8457], ["O", 0.2623, 0.6487, 0.9903], ["Hf", 0.9431, 0.2029, 0.819], ["Hf", 0.9926, 0.4593, 0.9893], ["O", 0.8998, 0.1222, 0.6746], ["Hf", 0.2208, 0.9593, 0.8156], ["Hf", 0.9892, 0.3593, 0.2594], ["O", 0.4252, 0.7129, 0.6225], ["O", 0.097, 0.3922, 0.3863], ["O", 0.9955, 0.3028, 0.0791], ["O", 0.3823, 0.4138, 0.0041], ["Hf", 0.7476, 0.1005, 0.3294], ["O", 0.5694, 0.3734, 0.6373], ["O", 0.2401, 0.1063, 0.4714], ["Hf", 0.4803, 0.0101, 0.1256], ["Hf", 0.6416, 0.7335, 0.2126], ["O", 0.87, 0.4802, 0.1509], ["O", 0.2839, 0.266, 0.2734], ["O", 0.7756, 0.1129, 0.5053], ["Hf", 0.369, 0.2403, 0.9267], ["Hf", 0.4039, 0.3282, 0.6138], ["O", 0.0934, 0.5027, 0.1591], ["Hf", 0.6461, 0.1403, 0.8478], ["O", 0.0667, 0.87, 0.745], ["O", 0.1069, 0.2187, 0.7616], ["Hf", 0.7353, 0.4309, 0.2834], ["O", 0.0328, 0.6618, 0.3307], ["O", 0.3122, 0.7796, 0.4528], ["O", 0.3845, 0.4889, 0.5227], ["O", 0.8936, 0.4719, 0.3668], ["Hf", 0.9944, 0.1306, 0.1131], ["Hf", 0.0213, 0.5423, 0.4642], ["O", 0.8326, 0.5116, 0.9158], ["O", 0.7749, 0.2346, 0.8719], ["O", 0.8107, 0.7028, 0.2712], ["O", 0.3465, 0.9084, 0.0711], ["O", 0.0027, 0.8197, 0.1594], ["Hf", 0.1546, 0.7799, 0.3853], ["Hf", 0.7007, 0.87, 0.9812], ["O", 0.668, 0.4339, 0.4471], ["O", 0.6334, 0.5581, 0.2152], ["O", 0.1508, 0.065, 0.1243], ["O", 0.0488, 0.1951, 0.2783], ["O", 0.5781, 0.8092, 0.8705], ["Hf", 0.1433, 0.381, 0.7307], ["O", 0.5461, 0.8377, 0.0961], ["Hf", 0.4578, 0.2237, 0.2755], ["Hf", 0.5046, 0.4778, 0.1215], ["O", 0.846, 0.9258, 0.6137], ["Hf", 0.1765, 0.8894, 0.1256], ["O", 0.4446, 0.1763, 0.073], ["Hf", 0.9936, 0.7925, 0.8969], ["O", 0.5067, 0.2267, 0.8286], ["O", 0.1505, 0.4465, 0.9115], ["O", 0.7227, 0.6799, 0.0138], ["O", 0.9947, 0.642, 0.0052], ["Hf", 0.4793, 0.8342, 0.4945], ["O", 0.3607, 0.4759, 0.2451], ["O", 0.6211, 0.0297, 0.9841], ["Hf", 0.877, 0.8693, 0.2926], ["O", 0.6026, 0.8364, 0.6088], ["O", 0.852, 0.8783, 0.9007], ["O", 0.7722, 0.4326, 0.6366], ["O", 0.695, 0.0547, 0.7052], ["O", 0.3254, 0.3588, 0.7837], ["O", 0.6227, 0.4924, 0.9775], ["O", 0.7056, 0.6163, 0.8026], ["Hf", 0.8856, 0.5296, 0.7203], ["O", 0.2361, 0.5585, 0.7212], ["O", 0.8815, 0.0422, 0.2227], ["Hf", 0.9694, 0.7929, 0.6126], ["O", 0.43, 0.2886, 0.4336], ["O", 0.0286, 0.4691, 0.6279], ["O", 0.8152, 0.2721, 0.2781], ["P", 0.3274, 0.0601, 0.5581], ["O", 0.1676, 0.9358, 0.3034], ["O", 0.1268, 0.886, 0.9591], ["Hf", 0.4261, 0.7671, 0.9679], ["O", 0.5922, 0.1, 0.2555]]}, "run_times": ["r²SCAN and HSE06 on the channel's crystal in our DFT code (4 atoms): 11 s on 16 vCPUs (Intel Xeon).", "melt, quench and vibrations of the glass with PET-MAD, 6 runs (110 atoms): 2,249 to 2,726 s each on 4 vCPUs (AMD EPYC).", "r²SCAN relaxation of the glass in our DFT code, 6 runs (110 atoms): 255 to 842 s each on 16 vCPUs (AMD EPYC).", "levels of the glass in our DFT code, once with HSE06 and twice with dielectric-dependent PBE0, 6 runs (110 atoms): 584 to 987 s each on 16 vCPUs (AMD EPYC, Intel Xeon).", "melt and quench of the insulator on the channel with PET-MAD, 10 runs (287 atoms): 633 to 1,623 s each on 16 vCPUs (AMD EPYC, Intel Xeon).", "r²SCAN relaxation of the stack in our DFT code, 10 runs (377 atoms): 579 to 1,246 s each on 16 vCPUs (AMD EPYC)."]}